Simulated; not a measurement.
{"formula": "Pb2CeMnO6", "space_group": "C2/m", "property": "electric field gradients and quadrupole couplings", "method": {"name": "r²SCAN+U (U = 1 eV on Ce and 1.7 eV on Mn)", "program": "dft", "known_error": "In our tests on 74 crystals, none a known magnet or with a U, 83 quadrupole couplings lay typically 10% from the measured ones, but small ones can be far off, and in four salts with nearly degenerate d orbitals Fe's Mössbauer splittings were mostly 1.6 to 3 times too large."}, "notes": ["The gradients are for atoms at rest. Vzz is the tensor's principal value of largest size. A coupling is the size of eQVzz/h, for the isotope's tabulated quadrupole moment Q (Stone, IAEA, INDC(NDS)-0833, 2021). A site's number counts its element's sites in the structure's order.", "Spin–orbit coupling is left out, which can move the gradients at and beside Pb and Ce. In our tests it moved some heavy elements' by next to nothing, and Bi's in Bi₂Se₃ by over half.", "We haven't compared a gradient at Pb with measurement, so the known error doesn't cover it.", "The gradients are those of the magnetic state, whose order, uneven filling of the orbitals or slight distortion can give a site a gradient or an asymmetry that the structure's symmetry forbids. Where it makes a site's atoms differ, the largest is given. An NQR line leaves out the hyperfine field of that order, which would split it.", "The remaining notes are on the crystal's structure and ground state.", "In our tests on oxides, the gap in r²SCAN with a U missed measured ones by 0.5 eV on average, and was about as often too wide as too narrow.", "r²SCAN+U can choose the wrong magnetic order, or give one to a crystal that really has none."], "caution": "Some of these results are doubtful; see the notes after them.", "structure": {"cell": {"a": 9.741, "b": 5.729, "c": 5.949, "beta": 124.26}, "sites": [["Pb", "4i", 0.2396, 0, 0.7086], ["Ce", "2a", 0, 0, 0], ["Mn", "2d", 0, 0.5, 0.5], ["O", "4i", 0.2689, 0, 0.2145], ["O", "8j", 0.0435, 0.264, 0.3189]], "relaxed_in": "r²SCAN+U (U = 1 eV on Ce and 1.7 eV on Mn)", "starting_structure": "a calculated one from the Alexandria database"}, "values": {"sites": {"Pb": {"Vzz_1e21_V_per_m2": 4.88, "asymmetry": 0.8}, "Ce": {"Vzz_1e21_V_per_m2": null}, "Mn": {"Vzz_1e21_V_per_m2": -1.05, "asymmetry": 0.09, "Vzz_axis": "towards a neighbouring O", "isotope": "55Mn", "quadrupole_coupling_size_MHz": 8.4, "highest_NQR_line_MHz": 2.52}, "O1": {"Vzz_1e21_V_per_m2": 5.11, "asymmetry": 0.21, "isotope": "17O", "quadrupole_coupling_size_MHz": 3.16, "highest_NQR_line_MHz": 0.94}, "O2": {"Vzz_1e21_V_per_m2": 4.3, "asymmetry": 0.43, "isotope": "17O", "quadrupole_coupling_size_MHz": 2.66, "highest_NQR_line_MHz": 0.772}}}, "ground_state": {"method": "r²SCAN+U", "program": "dft", "energy_above_hull_meV_per_atom": 119, "magnetic_order": "antiferromagnetic"}, "notes_on_the_results": {"notes": ["In 10²¹ V/m², Vzz comes out as −13.1 (asymmetry 0.53) at Ce. That isn't given as a value, since the f shell may be partly filled, and this calculation can't be relied on for which of its orbitals are filled.", "By Löwdin's projections, Mn's d orbitals hold 4.95 electrons, and dxy + dx²−y² − (dxz + dyz)/2 − dz² is −0.02, with z along the axis of Vzz. These counts move charge from anions to cations, so they compare only between sites with like neighbours, and to about 0.03 electron. A positive imbalance makes Vzz more positive, but uneven p orbitals, which aren't counted, often outweigh it.", "Where the asymmetry is near 1, Vzz's sign and axis say little."]}, "run_times": {"this_property": ["r²SCAN+U single point with electric field gradients (20 atoms, 192 k-points, spin-polarised): 27 s on 16 vCPUs (AMD EPYC).", "r²SCAN+U single point (20 atoms, 192 k-points, spin-polarised): 55 s on 16 vCPUs (Intel Xeon).", "Together these used 22 vCPU-minutes."]}}